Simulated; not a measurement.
{"formula": "Ca2GaBiP", "space_group": "P2_1/m", "property": "band gap", "method": {"name": "HSE06, without phonons or spin–orbit coupling, but for the values that name the coupling", "program": "dft", "known_error": "In our tests HSE06 closed several narrow gaps, of up to 0.3 eV, and an optical one of 0.75 eV. A zero can also be false where the real crystal has a lower symmetry."}, "structure": {"cell": {"a": 7.182, "b": 4.273, "c": 9.347, "beta": 106.95}, "sites": [["Ca", "2e", 0.2181, 0.25, 0.4797], ["Ca", "2e", 0.2303, 0.25, 0.8859], ["Ga", "2e", 0.4955, 0.25, 0.2912], ["Bi", "2e", 0.7379, 0.25, 0.8299], ["P", "2e", 0.8238, 0.25, 0.3201]], "relaxed_in": "r²SCAN+rVV10", "starting_structure": "a calculated one from the Alexandria database"}, "values": {"band_gap_eV": 0.0, "band_gap_with_spin_orbit_eV": 0.0}, "ground_state": {"method": "r²SCAN+rVV10", "program": "dft", "energy_above_hull_meV_per_atom": 110, "band_gap_eV": 0.0, "band_gap_with_spin_orbit_eV": 0.0, "magnetic_order": "none"}, "notes_on_the_results": {"notes": ["When HSE06 is made self-consistent with spin–orbit coupling, there is still no gap."]}, "run_times": {"this_property": ["HSE06 single point with band energies (10 atoms, 70 k-points, bands at 9 k-points): 39 s on 16 vCPUs (Intel Xeon).", "r²SCAN+SOC single point with band energies (10 atoms, 96 k-points, with a search for the band edges over many further k-points): 25 s on 16 vCPUs (Intel Xeon).", "HSE06+SOC single point with band energies (10 atoms, 70 k-points, bands at 5 k-points): 6.0 min on 32 vCPUs (Intel Xeon).", "r²SCAN single point (10 atoms, 36 k-points): 9 s on 4 vCPUs (Intel Xeon).", "r²SCAN single point (10 atoms, 320 k-points): 16 s on 16 vCPUs (Intel Xeon).", "r²SCAN single point with band energies (10 atoms, 168 k-points, bands at 252 k-points): 12 s on 16 vCPUs (Intel Xeon).", "Together these used 3.6 vCPU-hours."]}}